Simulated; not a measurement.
{"title": "Diffusion of Nb through HfC, by Hf vacancies", "series": ["Guests in HfC, on the Hf site", "Nb in conducting carbides, on a metal's site"], "method": "Plane-wave PAW DFT in our DFT code, in a neutral periodic cell of the ideal crystal, of fixed size, at 0 K, with no zero-point energy or spin–orbit coupling. The learned potentials PET-MAD-S 1.6 and PET-OMat-S 1.0 proposed starting structures, and give none of the values. r²SCAN relaxed them with quicker settings: a 2×2×2 k-mesh, a smearing of 0.2 eV, coarser grids, larger cores for a host's late metals, and plane waves that fade out around 390 eV. r²SCAN's energies are single points at those structures, on a 5×5×5 mesh (interpolated from a coarser one) with that cutoff at 390 eV and a search for lower electronic and magnetic states, and are extrapolated from a smearing of 0.1 eV to none. PBEsol, RPBE and optB86b-vdW gave single points on the coarse mesh, with spin only where r²SCAN has moments and with those structures stretched to each one's own lattice, and take r²SCAN's correction for the mesh.", "search": "As the barrier was high, each potential led a search of its own. In the one that is kept, the potential found 40 forms and tried 156 paths between them. Over both, r²SCAN made 102 relaxations, screened the saddles that could matter by single points, and made 57 climbing-image elastic bands, from bent starts. No saddle's vibrations were calculated. The search allows one vacancy, within 6.0 Å of the guest, and at most one host atom on a wrong site, so it leaves out clusters of vacancies. This is diffusion through the perfect lattice, while in a real film grain boundaries are often much faster.", "definitions": "The migration barrier is the highest saddle of the lowest path found on which the guest can travel without end, over the defect's lowest form. The pair has to travel as a whole, so the vacancy must also get round the guest, or leave it and come back. A binding energy is positive where the two attract. The activation energies are the highest saddle over the lone guest on its site, with and without the cost of making the vacancy, and hold at low temperature while few guests are paired. But where a vacancy costs less than the binding energy, most guests on these sites are paired in equilibrium, so the one with equilibrium vacancies counts from the pair, and equals the migration barrier. Clusters aren't allowed for. A guest that prefers another sort of site has to pay that difference too. A removed host atom goes to a reservoir at either of two limits. Each is where the host meets that pure element (hexagonal close-packed Hf; diamond) or, if that comes first, where the other element's vacancies cost nothing. Each method has its own limits, which are named as in r²SCAN. These are outer bounds, which ignore antisites, the host's other compounds and any that the guest would form. A relaxation volume is by how much the defect would swell a free crystal, and directions are on the conventional cell's three axes.", "known_errors": "Against measurements, the main method's activation energies with equilibrium vacancies, taken at a pure element's chemical potential or midway between the two and not at these records' narrower limits, were 51% off on average (2.25 eV, and at worst 101% too high, for Mo in MoSi₂) for 10 cases in TiC, ZrC, NbC, NiAl, MoSi₂, TiSi₂, CoSi₂ and TiN, and 9 were too high. That misses our mark for the values. The other functionals erred alike. The cell's size and the search's limits explain a part. The rest, which wasn't tested, is probably that real samples are off stoichiometry, and diffuse by clusters of defects or along boundaries. So diffusion in a real film may be many decades faster. The barrier wasn't checked apart from the other terms. In tests, a final mesh 1.6 times as dense moved 9 barriers by 0.01 eV on average (0.4% of their size, and 0.03 eV at most), and 21 vacancies' formation energies by 0.03 eV on average (1.4% of their size, and 0.13 eV at most). Cells of twice the size moved 14 barriers by 0.09 eV on average (3.0% of their size, and 0.39 eV at most), and 12 vacancies' formation energies by 0.07 eV on average (2.3% of their size, and 0.29 eV at most). VASP in our DFT code's place moved 7 barriers by 0.01 eV on average (0.3% of their size, and 0.02 eV at most), and 4 vacancies' formation energies by 0.01 eV on average (0.3% of their size, and 0.02 eV at most). The search can miss a lower path or form. Of 53 routes that a test searched again, twice as hard and with other potentials, 4 ended with a saddle or a resting form over 0.1 eV lower, and 2 with one that much higher, by up to 23% of the barrier. Binding energies are less sure in proportion. The denser mesh moved 7 of them by 0.03 eV on average (9% of their size, and 0.06 eV at most), and the larger cells moved 10 by 0.04 eV (10%, and 0.14 eV at most).", "host": {"name": "HfC", "structure": "rock salt", "space_group": "Fm-3m (225)", "r²SCAN lattice constants, Å": [4.641, 4.641, 4.641], "r²SCAN bulk modulus, GPa": 245, "supercell": "128 sites, at least 13.13 Å from their images", "formation energy, eV per atom": {"r²SCAN": -1.14, "PBEsol": -1.0, "RPBE": -0.97, "optB86b-vdW": -1.05}, "r²SCAN mean Bader charges, e": {"Hf": 2.07, "C": -2.07}, "r²SCAN chemical potentials, in eV from the pure elements'": {"Hf-rich (where C vacancies cost nothing)": {"Hf": -0.84, "C": -1.44}, "C-rich": {"Hf": -2.28, "C": 0.0}}}, "values": {"migration barrier, eV": {"r²SCAN": 6.22, "PBEsol": 6.26, "RPBE": 5.89, "optB86b-vdW": 6.15}, "vacancy's formation energy, eV": {"against pure Hf": {"r²SCAN": 9.13, "PBEsol": 9.01, "RPBE": 8.19, "optB86b-vdW": 9.04}, "Hf-rich (where C vacancies cost nothing)": {"r²SCAN": 8.29, "RPBE": 7.36, "optB86b-vdW": 8.36}, "C-rich": {"r²SCAN": 6.85, "RPBE": 6.24, "optB86b-vdW": 6.94}}, "activation energy with equilibrium vacancies, eV": {"Hf-rich (where C vacancies cost nothing)": {"r²SCAN": 14.25, "PBEsol": 14.24, "RPBE": 12.98, "optB86b-vdW": 14.28}, "C-rich": {"r²SCAN": 12.81, "PBEsol": 13.02, "RPBE": 11.86, "optB86b-vdW": 12.86}}, "the lone vacancy": "It rebuilds itself, which gains 0.72 eV in r²SCAN with the quicker settings. Empty or shared sites: Hf, C. An atom of C lies off the sites, 1.35 Å from an atom of C.", "binding energy of the lowest pair, eV": {"r²SCAN": 0.27, "PBEsol": 0.23, "RPBE": 0.26, "optB86b-vdW": 0.23}, "activation energy at a fixed concentration of vacancies, eV": {"r²SCAN": 5.96, "RPBE": 5.62, "optB86b-vdW": 5.92}, "the path's highest hop that moves the guest": {"in which": "the guest moves 2.65 Å", "its top over the lowest pair, eV": {"r²SCAN": 6.22, "PBEsol": 6.28, "RPBE": 5.89, "optB86b-vdW": 6.15}}, "directions": "That barrier is for travel in all three dimensions."}, "rates": {"about": "Each is log₁₀ of a rate in s⁻¹, as ν exp(−E/kT) with that functional's energy. ν is 6.7 THz, the frequency in a sine-shaped well of the limiting hop's r²SCAN height, length and mass. That leaves out the entropy and the number of equivalent hops, which can add two or more decades, and an error of 0.1 eV is 0.75 decades at 400 °C.", "one pair's passages over the highest saddle": {"100 °C": {"r²SCAN": -71.2, "PBEsol": -71.7, "RPBE": -66.7, "optB86b-vdW": -70.3}, "400 °C": {"r²SCAN": -33.7, "PBEsol": -34.0, "RPBE": -31.2, "optB86b-vdW": -33.2}, "800 °C": {"r²SCAN": -16.4, "PBEsol": -16.6, "RPBE": -14.8, "optB86b-vdW": -16.1}}}, "the lowest form, in r²SCAN": {"form": "The guest is on a site of Hf, 0.2 Å from its centre. Empty or shared sites: C (2.5 Å from the guest), Hf (3.4 Å from the guest). An atom of C (4.1 Å from the guest) lies off the sites, 1.35 Å from an atom of C.", "guest's nearest atoms' distances, Å": {"C": [2.09, 2.15, 2.25, 2.27, 2.37]}, "guest's Bader charge, e": 1.76, "guest's Bader volume, Å³": 13.3, "guest's moment, μB": 0.0, "relaxation volume, Å³": -0.4, "atoms around the guest (x y z from it, Å)": "C -2.09 0.07 -0.01; C 0.08 -2.15 -0.01; C 0.20 0.06 2.24; C 0.21 0.05 -2.26; C 0.19 2.37 -0.01; Hf -2.17 -2.28 0.00; Hf -2.15 0.07 2.33; Hf 0.15 -2.24 -2.26; Hf -2.16 0.07 -2.35; Hf 0.23 -2.24 2.27; Hf -2.15 2.39 -0.01; Hf 0.19 2.38 2.29; Hf 0.19 2.37 -2.31; Hf 2.50 0.03 2.40; Hf 2.53 0.12 -2.40"}, "the highest saddle, in r²SCAN": {"on a hop in which": "the guest moves 2.65 Å", "guest's nearest atoms' distances, Å": {"C": [1.96, 1.98, 2.38, 2.4]}, "guest's Bader charge, e": 1.78, "guest's Bader volume, Å³": 12.5, "guest's moment, μB": 0.0, "relaxation volume, Å³": 7.6, "atoms around the guest (x y z from it, Å)": "C 0.46 -1.38 -1.32; C 0.44 1.37 1.36; C -1.86 -1.04 1.06; C -1.86 1.09 -1.06; C 1.11 1.28 -2.04; Hf -2.09 -1.25 -1.22; Hf -2.08 1.26 1.26; C 2.18 1.19 -1.19; C 2.74 -1.11 1.13; Hf 2.67 1.17 1.23; Hf 2.69 -1.24 -1.14; C 0.48 1.21 -3.25"}, "path": {"about": "Energies here are r²SCAN's with the quicker settings, over form A, which is the lowest with the final ones. These hops can be repeated without end, and each round advances the guest by 1.64 Å along [1 0 1] on average.", "forms": {"A": {"energy, eV": 0.0, "form": "The guest is on a site of Hf, 0.2 Å from its centre. Empty or shared sites: C (2.5 Å from the guest), Hf (3.4 Å from the guest). An atom of C (4.1 Å from the guest) lies off the sites, 1.35 Å from an atom of C."}, "B": {"energy, eV": 0.75, "form": "The guest is on a site of Hf, 0.08 Å from its centre. Empty site: Hf (3.2 Å from the guest)."}, "C": {"energy, eV": 4.43, "form": "The guest is on a site of Hf, 0.09 Å from its centre. Empty or shared sites: Hf (3.2 Å from the guest), C (5.2 Å from the guest). An atom of C (5.8 Å from the guest) lies off the sites, 1.5 Å from an atom of C."}, "D": {"energy, eV": 0.08, "form": "The guest is on a site of Hf, 0.03 Å from its centre. Empty or shared sites: Hf (4.6 Å from the guest), C (5.2 Å from the guest). An atom of C (5.6 Å from the guest) lies off the sites, 1.35 Å from an atom of C."}, "E": {"energy, eV": 3.89, "form": "The guest is on a site of Hf, 0.58 Å from its centre. Empty or shared sites: Hf (2.7 Å from the guest), C (2.8 Å from the guest). An atom of C (2.1 Å from the guest) lies off the sites, 1.51 Å from an atom of C."}, "F": {"energy, eV": 0.08, "form": "The guest is on a site of Hf, 0.07 Å from its centre. Empty or shared sites: Hf (3.2 Å from the guest), C (5.1 Å from the guest). An atom of C (4.0 Å from the guest) lies off the sites, 1.35 Å from an atom of C."}, "G": {"energy, eV": 0.11, "form": "The guest is on a site of Hf, 0.2 Å from its centre. Empty or shared sites: C (2.5 Å from the guest), Hf (3.4 Å from the guest). An atom of C (4.1 Å from the guest) lies off the sites, 1.35 Å from an atom of C."}, "H": {"energy, eV": 0.31, "form": "The guest is on a site of Hf, 0.19 Å from its centre. Empty or shared sites: C (2.5 Å from the guest), Hf (3.4 Å from the guest). An atom of C (4.3 Å from the guest) lies off the sites, 1.52 Å from an atom of C."}}, "hops": [{"from": "A", "to": "B", "in which": "an atom of C moves 2.65 Å", "top, eV": 3.75}, {"from": "B", "to": "C", "in which": "an atom of C moves 2.13 Å", "top, eV": 5.03}, {"from": "C", "to": "D", "in which": "an atom of Hf moves 2.7 Å", "top, eV": 6.13}, {"from": "D", "to": "D", "in which": "an atom of C moves 2.72 Å and an atom of C moves 1.1 Å", "top, eV": 1.3}, {"from": "D", "to": "C", "in which": "an atom of Hf moves 2.7 Å", "top, eV": 6.13}, {"from": "C", "to": "B", "in which": "an atom of C moves 2.13 Å", "top, eV": 5.03}, {"from": "B", "to": "E", "in which": "an atom of C moves 2.09 Å", "top, eV": 4.55}, {"from": "E", "to": "F", "in which": "the guest moves 2.65 Å", "top, eV": 6.19}, {"from": "F", "to": "G", "in which": "an atom of C moves 3.46 Å", "top, eV": 2.76}, {"from": "G", "to": "H", "in which": "an atom of C moves 0.72 Å", "top, eV": 0.53}, {"from": "H", "to": "A", "in which": "an atom of C moves 0.76 Å", "top, eV": 0.54}]}, "run_times": ["r²SCAN relaxation of the perfect supercell, in our DFT code (128 atoms): 133 s on 16 vCPUs (AMD EPYC).", "r²SCAN single points at the full cutoff, on the fine mesh with a search for lower electronic states, and on the coarse mesh, in our DFT code, 2 runs (127 to 128 atoms): 669 to 695 s each on 32 vCPUs (AMD EPYC).", "single points in PBEsol, RPBE, optB86b-vdW, in our DFT code, 2 runs (127 to 128 atoms): 291 to 339 s each on 8 vCPUs (AMD EPYC, Intel Xeon).", "relaxations of a reference crystal or molecule in each functional, in our DFT code, 8 runs (1 to 8 atoms): 4 to 20 s each on 8 vCPUs (AMD EPYC).", "a search for forms and paths with the learned potential PET-OMat-S 1.0, which only proposes structures (127 atoms): 2,417 s on 8 vCPUs (AMD EPYC).", "a stretch of the search for the lowest path, which is many r²SCAN relaxations and elastic bands, in our DFT code, 2 runs (127 atoms): 626 to 1,744 s each on one H100.", "a search for forms and paths with the learned potential PET-MAD-S 1.6, which only proposes structures (127 atoms): 8,173 s on 8 vCPUs (AMD EPYC).", "r²SCAN single points at the full cutoff, on the fine mesh with a search for lower electronic states, and on the coarse mesh, in our DFT code, 6 runs (127 to 128 atoms): 37 to 59 s each on one H100.", "single points in PBEsol, RPBE, optB86b-vdW, in our DFT code, 2 runs (127 to 128 atoms): 18 to 40 s each on one H100.", "a search for single sites' forms with the learned potential PET-OMat-S 1.0, which only proposes structures, 2 runs (127 to 128 atoms): 62 to 692 s each on 4 vCPUs (AMD EPYC).", "r²SCAN relaxations of one site, in our DFT code, 2 runs (127 to 128 atoms): 733 to 1,408 s each on 8 vCPUs (AMD EPYC, AMD EPYC 9755)."]}